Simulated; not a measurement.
{"formula": "Y3O4Br", "space_group": "Cmcm", "property": "elastic stiffness", "method": {"name": "r²SCAN, from the stresses under strains of about 1% with the atoms relaxed, at 0 K", "program": "dft", "known_error": "In our tests of r²SCAN on semiconductors and insulators without moments, the bulk modulus was typically 6% from the measured one (167 crystals), and the shear modulus 4%, mostly too high (57)."}, "notes": ["The constants are the independent ones, in Voigt's notation, with x along a and y in the plane of a and b.", "The first three moduli are a polycrystal's, as Hill's means of Reuss's and Voigt's bounds, and they give the sound speeds and the Debye temperature. The hydrostatic bulk modulus is a single crystal's, in the limit of zero pressure. The minimum conductivity is Cahill's estimate of what vibrations alone would carry in the same solid fully disordered, at high temperature, and isn't the crystal's.", "An elastically stable crystal can still have unstable vibrations.", "The remaining notes are on the crystal's structure and ground state.", "The gap in r²SCAN is typically 20 to 30% too narrow, by our tests."], "caution": "Some of these results are doubtful; see the notes after them.", "structure": {"cell": {"a": 4.064, "b": 11.721, "c": 11.616}, "sites": [["Y", "4c", 0, 0.3819, 0.25], ["Y", "8f", 0, 0.3141, 0.603], ["O", "4c", 0, 0.5666, 0.25], ["O", "4c", 0, 0.809, 0.25], ["O", "8f", 0, 0.27, 0.0896], ["Br", "4a", 0, 0, 0]], "relaxed_in": "r²SCAN", "starting_structure": "a calculated one from the Materials Project"}, "values": {"bulk_modulus_GPa": 112, "shear_modulus_GPa": 39.7, "young_modulus_GPa": 107, "poisson_ratio": 0.34, "elastically_stable": true, "elastic_constants_GPa": {"C11": 173, "C12": 73.4, "C13": 67.7, "C22": 195, "C23": 79.8, "C33": 205, "C44": 31.0, "C55": 71.4, "C66": 13.9}, "density_g_per_cm3": 4.93, "hydrostatic_bulk_modulus_GPa": 112, "bulk_modulus_bounds_GPa": [112, 113], "shear_modulus_bounds_GPa": [32.7, 46.7], "universal_anisotropy_index": 2.1, "bulk_over_shear_modulus": 2.83, "young_moduli_along_x_y_z_GPa": [137, 149, 163], "linear_compressibilities_along_x_y_z_per_TPa": [3.61, 2.69, 2.63], "longitudinal_sound_speed_km_per_s": 5.79, "transverse_sound_speed_km_per_s": 2.84, "mean_sound_speed_km_per_s": 3.19, "debye_temperature_K": 367, "minimum_lattice_thermal_conductivity_W_per_m_K": 0.95}, "ground_state": {"method": "r²SCAN", "program": "dft", "energy_above_hull_meV_per_atom": 0, "magnetic_order": "none"}, "notes_on_the_results": {"notes": ["The crystal is so anisotropic that its polycrystal's shear modulus, and what follows from that, is only a rough guide."]}, "run_times": {"this_property": ["r²SCAN relaxation in a fixed cell for the elastic constants, 7 runs (16 atoms, 80 k-points): from 8 s (3 steps) to 16 s (5 steps) on 16 vCPUs (AMD EPYC), summing to 97 s."]}}